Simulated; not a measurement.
{"formula": "LaRhPtP", "space_group": "P4/nmm", "property": "Bader charges", "method": {"name": "r²SCAN, with Bader's analysis of the density", "program": "our DFT code", "known_error": "In our tests on over 100 crystals, our DFT code's and VASP's mean charges of an element differed by 0.01 e in the median, and by about 0.3 e at most, in perchlorates, where our DFT code's match a calculation with all the electrons."}, "notes": ["A Bader charge is not an oxidation state: in a salt it's usually smaller, and in an alloy it also counts how the atoms share the space.", "Our own script averages the atoms' charges, and gives any maximum of the density on a bond between two like atoms of a non-metal or metalloid to those atoms.", "Electrons between the atoms, as in an electride, count as an atom's unless the density has a maximum there.", "The values leave out spin–orbit coupling."], "structure": {"origin_choice": 2, "cell": {"a": 4.001, "c": 9.601}, "sites": [["La", "2c", 0.25, 0.25, 0.281], ["Rh", "2a", 0.75, 0.25, 0], ["Pt", "2c", 0.25, 0.25, 0.6103], ["P", "2c", 0.25, 0.25, 0.8648]], "relaxed_in": "r²SCAN", "starting_structure": "a calculated one from the Alexandria database"}, "values": {"mean_charges_e": {"La": 1.62, "Rh": -0.26, "Pt": -1.02, "P": -0.34}, "mean_basin_volumes_Å3": {"La": 19.4, "Rh": 16.2, "Pt": 26.1, "P": 15.1}}, "ground_state": {"method": "r²SCAN", "program": "our DFT code", "energy_above_hull_meV_per_atom": 107, "magnetic_order": "none"}, "run_times": {"this_property": ["Our DFT code, r²SCAN single point with Bader charges (8 atoms, 576 k-points): 35 s on 4 vCPUs (Intel Xeon)."]}}